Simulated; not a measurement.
{"material": "amorphous Si₂N₂O", "defect": "Co in place of Si", "method": "These results are calculated by density functional theory, in the hybrid HSE06 unless a key names another functional. The film is modelled by 6 periodic cells, with no surface, which were chosen from 32 for a low energy, a wide gap and few dangling bonds. First the learned potential PET-MAD-S 1.6 quenched 1 from the melt at about 60 K/ps, with springs to keep hot anions from pairing; learned NEP potentials quenched 5 from the melt at about 4 K/ps and a chosen density, with springs against gas molecules, and the learned PET-MAD-S 1.6 annealed those. r²SCAN then aged each by keeping whichever of over 100 local disturbances lowered it, and r²SCAN+rVV10 relaxed it to zero stress. Plain r²SCAN then relaxed its atoms once more. Each site is a random Si atom of a cell. The film only relaxes about the defect, and isn't melted or annealed with it, so an impurity that was there during growth may be bonded otherwise. Our plane-wave PAW DFT code relaxed each charge at fixed volume and spin, first in r²SCAN (500 eV) from distorted starts and from the neighbouring charges' structures, and then in HSE06 (450 eV) from the best of those, at the k-point (¼, ¼, ¼), with Γ too for the band edges. Spin–orbit coupling and zero-point motion are left out. Charged cells have Kumagai and Oba's correction, and vertical levels that of Gake et al., both in our own code, with the film's dielectric constants from perturbation theory in r²SCAN, at Γ in one to three of its cells.", "known_error": "In our tests, mostly on vacancies, H and main-group guests in oxides and nitrides, a site's thermodynamic level in HSE06 moved by 0.05 eV in VASP at the same structures (root mean square), by 0.2 in a cell four times as large, and by 0.2 with 60% more starts, which moved a mean of six sites by 0.1. Most hardly moved, and a few by 1 eV or more. Those starts moved HSE06's vertical levels by 0.4 eV, and formation energies in both HSE06 and r²SCAN by 0.2, apart from two sites in Si₃N₄. Where we compared them, HSE06's gaps of such cells lay from about 1.5 eV under measured ones (SiO₂ and AlN) to about 1 over (Nb₂O₅), so whether a level near an edge is in a real film's gap isn't settled.", "check_against_measurements": "We found no measured level of an identified defect in an amorphous nitride. In HSE06, eleven vertical levels in amorphous oxides were 0.9 eV from measured absorption, photoemission and detrapping energies (root mean square), which misses our bar of 0.6, though an absorption also has the attraction that these leave out. The error in a change was 1.2 eV, against 2.1 for predicting none. HSE06's thermodynamic levels in two silicate glasses failed against redox potentials in melts: under 80% of pairs were in order, and changes were worse than predicting none. A melt compensates each charge and these cells don't, and the errors follow the defect's charge, by about 1 eV for each unit.", "definitions": "A level is the Fermi level at which two relaxed charges are equal in energy, whatever barrier lies between them. A vertical level keeps the atoms of its first charge, and has no attraction between electron and hole. Each method's edges are its own highest filled and lowest empty levels of the same cell with nothing added. They can be tail states, and they and the film's own traps can lie on the miscoordinated atoms that a fast quench leaves. U is the level at which a charge gains an electron less that at which it loses one. It is given only at sites where every carrier is on or beside the defect, and the spin on the Co changes in both steps with no bond between anions made or broken, so its mean needn't be the difference of the mean levels. A carrier counts as spread if under about half of it lies in a sphere of 15 atoms' volume. So small a cell can't hold a shallow, hydrogen-like state. A state with no unpaired electron is spin-restricted. Each method has its own state of each charge, which is the lowest that it found, except that one with a spread carrier has to be 0.7 eV lower to count, and one with a carrier trapped elsewhere 0.5 eV. Charges that weren't tried can be lower, as the film itself can trap further carriers. A bond is any contact within 0.45 Å of the covalent radii's sum that no third atom bridges at over 80°. Formation energies have the Fermi level at the method's own valence edge, and exchange atoms with fcc Co and Si. They leave out what the glass itself gained, where undoing the defect shows a gain. If the Co held all the change, its formal valence would be the charge plus 4. An atom's spin or share is that in its Voronoi cell.", "charges_tried": ["+1", "0", "−1", "−2"], "charges_left_out_as_too_large_for_the_cell": ["−3"], "site": "3 of 6", "place_angstrom": [6.05, 4.27, 4.82], "bonds_of_the_Si_that_was_there_in_r2scan": "N at 1.71, N at 1.72, N at 1.73, N at 1.77 Å", "the_host_cells_atoms_by_number_of_bonds_in_r2scan": {"N": {"2": 1, "3": 42, "4": 1}, "O": {"2": 22}, "Si": {"4": 44}}, "structure_before_relaxing_made_from_the_r2scan_host": {"lattice_angstrom": [[10.882, 0.043, 0.028], [0.043, 10.531, -0.112], [0.028, -0.112, 10.928]], "positions_angstrom": {"N1": [3.54, 1.75, 7.59], "N2": [4.37, 1.35, 4.31], "N3": [6.91, 5.54, 5.62], "N4": [8.77, 7.48, 9.7], "N5": [7.25, 0.51, 3.97], "N6": [9.35, 7.92, 1.51], "N7": [2.83, 6.59, 3.69], "N8": [6.58, 8.0, 3.61], "N9": [4.87, 3.47, 5.88], "N10": [1.33, 0.74, 10.61], "N11": [2.66, 8.43, 6.0], "N12": [3.5, 10.51, 1.54], "N13": [9.22, 5.3, 0.28], "N14": [0.47, 10.29, 5.78], "N15": [8.69, 10.05, 10.65], "N16": [6.85, 6.48, 1.31], "N17": [10.92, 7.11, 3.71], "N18": [3.89, 5.09, 1.37], "N19": [2.04, 6.16, 10.32], "N20": [1.95, 9.88, 8.11], "N21": [6.34, 1.31, 6.62], "N22": [5.47, 5.63, 9.98], "N23": [1.88, 7.98, 1.6], "N24": [10.77, 5.55, 8.6], "N25": [2.93, 4.0, 3.85], "N26": [4.69, 7.68, 1.34], "N27": [8.09, 1.67, 8.77], "N28": [4.8, 7.43, 5.56], "N29": [6.72, 2.89, 4.08], "N30": [7.58, 9.65, 8.17], "N31": [2.05, 2.85, 5.73], "N32": [10.25, -0.04, 8.55], "N33": [5.35, 5.42, 3.75], "N34": [8.02, 5.11, 8.52], "N35": [9.54, 5.86, 6.01], "N36": [0.86, 2.49, 1.92], "N37": [0.3, 8.65, 10.29], "N38": [3.69, 9.12, 3.49], "N39": [1.55, 3.73, 10.6], "N40": [7.3, 3.44, 10.73], "N41": [10.88, 4.27, 4.09], "N42": [4.73, 9.72, 7.41], "N43": [5.84, 3.13, 8.7], "N44": [8.96, 3.05, 2.29], "O45": [6.29, 0.71, 10.39], "O46": [0.34, 7.77, 7.07], "O47": [1.95, 0.72, 3.89], "O48": [6.03, 8.27, 9.91], "O49": [2.86, 8.91, 10.51], "O50": [10.34, 1.63, 4.09], "O51": [3.95, 7.26, 8.25], "O52": [1.28, 5.48, 6.0], "O53": [9.19, 1.22, 6.46], "O54": [0.64, 2.01, 7.7], "O55": [7.22, 1.41, 1.57], "O56": [8.78, 5.78, 3.1], "O57": [8.95, 8.87, 4.18], "O58": [8.04, 3.49, 6.53], "O59": [10.03, 2.57, 10.71], "O60": [1.28, 5.42, 1.89], "O61": [6.84, 9.31, 5.75], "O62": [6.55, 7.17, 7.9], "O63": [6.74, 9.43, 1.44], "O64": [3.84, 0.51, 9.84], "O65": [0.08, 9.72, 2.98], "O66": [2.2, 4.15, 8.12], "Si67": [9.97, 5.73, 4.25], "Si68": [1.35, 4.88, 9.32], "Si69": [1.69, 7.78, 10.83], "Si70": [1.44, 6.79, 2.74], "Si71": [4.1, 8.18, 6.9], "Si72": [7.39, 8.16, 8.93], "Si73": [6.05, 1.45, 4.75], "Si74": [6.26, 7.97, 1.94], "Si75": [8.14, 5.13, 6.73], "Si76": [8.88, 3.58, 0.58], "Si77": [2.27, 5.05, 0.65], "Si78": [10.57, 2.9, 3.01], "Si79": [2.83, 0.15, 0.1], "Si80": [5.19, 6.1, 0.76], "Si81": [2.08, 2.7, 7.38], "Si82": [3.43, 8.73, 1.81], "Si83": [6.04, 6.73, 4.68], "Si84": [7.97, 2.02, 7.12], "Si85": [0.76, 10.09, 9.39], "Si86": [3.78, 5.25, 3.12], "Si87": [1.28, 9.05, 6.69], "Si88": [0.08, 6.16, 6.92], "Si89": [3.43, 7.88, 4.6], "Si90": [3.47, 0.17, 8.29], "Si91": [5.33, 7.04, 9.05], "Si92": [7.73, 2.02, 2.98], "Si93": [10.62, 0.82, 7.11], "Si94": [6.78, 2.12, 9.77], "Si95": [1.5, 4.24, 4.89], "Si96": [6.36, 10.09, 7.05], "Si97": [6.67, 4.49, 9.46], "Si98": [7.17, 0.12, 0.64], "Si99": [3.39, 0.25, 3.37], "Si100": [0.43, 0.3, 4.22], "Si101": [3.54, 2.79, 4.89], "Si102": [10.03, 8.44, 3.06], "Si103": [8.55, 6.32, 1.54], "Si104": [0.7, 2.42, 0.31], "Si105": [5.05, 2.54, 7.3], "Si106": [9.27, 5.8, 9.52], "Si107": [8.68, 0.1, 9.11], "Si108": [9.56, 8.53, 10.86], "Si109": [7.42, 9.37, 4.25], "Co110": [6.05, 4.27, 4.82]}}, "gap_in_hse06_ev": 4.23, "gap_in_r2scan_ev": 3.28, "levels": [{"charges": "+1/0", "above_valence_edge_in_hse06_ev": -0.01, "below_conduction_edge_in_hse06_ev": 4.24, "above_valence_edge_in_r2scan_ev": -0.2, "notes_on_hse06": ["Here it lies below the valence edge, so charge +1 is at best metastable.", "Here a carrier lies mainly on the film's atoms beyond the defect's first neighbours at charge +1 and 0, in a trap that the film has anyway or that the defect made."]}, {"charges": "0/−1", "above_valence_edge_in_hse06_ev": 0.68, "below_conduction_edge_in_hse06_ev": 3.55, "above_valence_edge_in_r2scan_ev": 0.25, "notes_on_hse06": ["Here a carrier lies mainly on the film's atoms beyond the defect's first neighbours at charge 0, in a trap that the film has anyway or that the defect made."]}, {"charges": "−1/−2", "above_valence_edge_in_hse06_ev": 1.93, "below_conduction_edge_in_hse06_ev": 2.3, "above_valence_edge_in_r2scan_ev": 1.66}], "vertical_levels": [{"from_charge": "−1", "to_charge": "−2", "above_valence_edge_in_hse06_ev": 2.63, "below_conduction_edge_in_hse06_ev": 1.6}, {"from_charge": "−2", "to_charge": "−1", "above_valence_edge_in_hse06_ev": 1.24, "below_conduction_edge_in_hse06_ev": 2.99}], "states_in_hse06": [{"charge": "+1", "unpaired_electrons": 2, "carriers": "some trapped elsewhere in the film", "formation_energy_in_r2scan_ev": 5.5, "correction_included_in_hse06_ev": 0.33, "bonds_of_the_added_Co": "N at 1.76, N at 1.80, N at 1.81, N at 1.87 Å", "atoms_with_most_spin": [{"atom": "Co110", "spin": 1.08}, {"atom": "N36", "spin": 0.84, "from_the_added_atom_angstrom": 6.3, "bonds": "Si at 1.72, Si at 1.72 Å"}, {"atom": "N33", "spin": -0.14, "from_the_added_atom_angstrom": 1.8, "bonds": "Si at 1.72, Si at 1.74, Co at 1.80 Å"}], "other_minima": [{"uncorrected_energy_over_this_in_hse06_ev": 0.01, "unpaired_electrons": 4}], "unpaired_electrons_tried_in_either_method": [0, 2, 4], "starts": {"HSE06": 6, "r²SCAN": 17}, "largest_force_ev_per_angstrom": 0.031, "relaxed_positions_of_atoms_that_moved_over_0.15_angstrom": {"N3": [6.94, 5.72, 5.63], "O53": [9.25, 1.36, 6.45], "O58": [7.88, 3.53, 6.48]}}, {"charge": "0", "unpaired_electrons": 5, "carriers": "some trapped elsewhere in the film", "lowest_of_the_charges_tried_at_fermi_levels": "below 0.68 eV", "formation_energy_in_r2scan_ev": 5.3, "bonds_of_the_added_Co": "N at 1.82, N at 1.89, N at 1.90, N at 1.94 Å", "atoms_with_most_spin": [{"atom": "Co110", "spin": 3.02}, {"atom": "N36", "spin": 0.84, "from_the_added_atom_angstrom": 6.3, "bonds": "Si at 1.72, Si at 1.73 Å"}, {"atom": "N3", "spin": 0.23, "from_the_added_atom_angstrom": 1.9, "bonds": "Si at 1.67, Si at 1.69, Co at 1.89 Å"}, {"atom": "N33", "spin": 0.23, "from_the_added_atom_angstrom": 1.9, "bonds": "Si at 1.66, Si at 1.71, Co at 1.90 Å"}], "other_minima": [{"uncorrected_energy_over_this_in_hse06_ev": 0.02, "unpaired_electrons": 3}, {"uncorrected_energy_over_this_in_hse06_ev": 0.53, "unpaired_electrons": 1, "carriers": "on or beside the defect"}], "unpaired_electrons_tried_in_either_method": [1, 3, 5], "starts": {"HSE06": 3, "r²SCAN": 19}, "largest_force_ev_per_angstrom": 0.023, "relaxed_positions_of_atoms_that_moved_over_0.15_angstrom": {"N3": [6.97, 5.78, 5.66], "N33": [5.36, 5.57, 3.66], "O55": [7.38, 1.37, 1.5]}}, {"charge": "−1", "unpaired_electrons": 4, "carriers": "on or beside the defect", "lowest_of_the_charges_tried_at_fermi_levels": "above 0.68 eV and below 1.93 eV", "formation_energy_in_r2scan_ev": 5.56, "correction_included_in_hse06_ev": 0.21, "bonds_of_the_added_Co": "N at 1.82, N at 1.89, N at 1.91, N at 1.94 Å", "atoms_with_most_spin": [{"atom": "Co110", "spin": 3.01}, {"atom": "N3", "spin": 0.23, "from_the_added_atom_angstrom": 1.9, "bonds": "Si at 1.67, Si at 1.69, Co at 1.89 Å"}, {"atom": "N33", "spin": 0.23, "from_the_added_atom_angstrom": 1.9, "bonds": "Si at 1.67, Si at 1.71, Co at 1.91 Å"}, {"atom": "N29", "spin": 0.18, "from_the_added_atom_angstrom": 1.8, "bonds": "Si at 1.68, Si at 1.70, Co at 1.82 Å"}], "other_minima": [{"uncorrected_energy_over_this_in_hse06_ev": 0.04, "unpaired_electrons": 2}, {"uncorrected_energy_over_this_in_hse06_ev": 0.63, "unpaired_electrons": 0}], "unpaired_electrons_tried_in_either_method": [0, 2, 4], "starts": {"HSE06": 3, "r²SCAN": 17}, "largest_force_ev_per_angstrom": 0.013, "relaxed_positions_of_atoms_that_moved_over_0.15_angstrom": {"N3": [6.97, 5.77, 5.66], "N33": [5.36, 5.57, 3.66], "O55": [7.37, 1.37, 1.53]}}, {"charge": "−2", "unpaired_electrons": 3, "carriers": "on or beside the defect", "lowest_of_the_charges_tried_at_fermi_levels": "above 1.93 eV", "formation_energy_in_r2scan_ev": 7.21, "correction_included_in_hse06_ev": 0.97, "bonds_of_the_added_Co": "N at 1.86, N at 1.96, N at 1.99, N at 1.99 Å", "atoms_with_most_spin": [{"atom": "Co110", "spin": 2.6}], "unpaired_electrons_tried_in_either_method": [1, 3], "starts": {"HSE06": 1, "r²SCAN": 14}, "largest_force_ev_per_angstrom": 0.024, "relaxed_positions_of_atoms_that_moved_over_0.15_angstrom": {"N3": [7.01, 5.86, 5.66], "N29": [6.78, 2.82, 3.95], "N33": [5.37, 5.68, 3.55], "O55": [7.44, 1.36, 1.52]}}]}